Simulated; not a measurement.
{"formula": "KNaGeF6", "space_group": "Pnma", "property": "Bader charges", "method": {"name": "r²SCAN, with Bader's analysis of the density", "program": "our DFT code", "known_error": "In our tests on over 100 crystals, our DFT code's and VASP's mean charges of an element differed by 0.01 e in the median, and by about 0.3 e at most, in perchlorates, where our DFT code's match a calculation with all the electrons."}, "notes": ["A Bader charge is not an oxidation state: in a salt it's usually smaller, and in an alloy it also counts how the atoms share the space.", "Our own script averages the atoms' charges, and gives any maximum of the density on a bond between two like atoms of a non-metal or metalloid to those atoms.", "The remaining notes are on the crystal's structure and ground state.", "The gap of a halide in r²SCAN is typically 25 to 35% too narrow, by our tests."], "values": {"mean_charges_e": {"K": 0.92, "Na": 0.92, "Ge": 2.79, "F": -0.77}, "mean_basin_volumes_Å3": {"K": 19.1, "Na": 8.8, "Ge": 5.4, "F": 15.5}}, "structure": {"cell": {"a": 9.57, "b": 5.539, "c": 9.686}, "sites": [["K", "4c", 0.0226, 0.25, 0.1733], ["Na", "4c", 0.3718, 0.25, 0.9565], ["Ge", "4c", 0.2321, 0.25, 0.5818], ["F", "4c", 0.1028, 0.25, 0.4429], ["F", "4c", 0.3579, 0.25, 0.7197], ["F", "8d", 0.132, 0.0155, 0.6617], ["F", "8d", 0.1718, 0.5192, 0.9908]], "relaxed_in": "r²SCAN", "starting_structure": "a calculated one from the Materials Cloud three-dimensional crystals database, as copied in the data set Massive Atomic Diversity"}, "ground_state": {"method": "r²SCAN", "program": "our DFT code", "energy_above_hull_meV_per_atom": 13, "magnetic_order": "none"}, "run_times": {"this_property": ["Our DFT code, r²SCAN single point with Bader charges (36 atoms, 72 k-points): 16 s on 16 vCPUs (AMD EPYC)."]}}